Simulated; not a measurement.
{"step": "CCCCC* → CCCC* + C*", "face": "tetragonal MoSi₂(112)", "about": "Part of a survey of atoms and small clusters of C, B, Si and P, some with N or O, which a precursor or co-reactant might leave in the thermal atomic layer deposition of MoSi2 on itself. The slab was cut from the crystal at rev-vdW-DF2's lattice (a = 3.215, c = 7.867 Å), and is 8.3 Å thick, with its lowest 57% of atoms held and Si outermost. In rev-vdW-DF2 it had the lowest surface energy of 19 endings of 9 low-index faces that aren't polar, each in its smallest cell, at chemical potentials midway between those of the film's equilibria with its two neighbouring solids. In rev-vdW-DF2's tests of this slab with Cl, CO and an adatom, a finer k-mesh than the energies' moved an energy of adsorption by up to 0.02 eV (1.8%), a wider cell (where the site was the same) by 0.03 eV (2.3%), and more held layers by 0.09 eV (7.4%), where the percentages are of those energies' mean size. Its outer atoms shift off their symmetric places, in patterns that lie within 0.02 eV a cell of one another. The film is taken to be this form of the crystal, though it may grow in another, or be amorphous.", "method": "Plane-wave PAW DFT in our DFT code. rev-vdW-DF2 made the structures and vibrations, from starts that learned potentials proposed, and r²SCAN+rVV10, optB88-vdW and RPBE are single points on those structures. optB88-vdW is close kin to rev-vdW-DF2, so their agreement shows little, and RPBE has no dispersion, so it binds large fragments too weakly. A star marks what is adsorbed. Each fragment is alone in its cell on a clean face, where a film that grows is crowded and rough. Energies are electronic, with no zero-point energy unless they say so. The slab is Mo24Si60, with its lowest 48 atoms held, in a cell of 1.24 nm² by 22.5 Å, with a dipole correction. Its k-mesh is 2×2 shifted for structures and 3×3 for energies, which are extrapolated from a Gaussian smearing of 0.2 eV. Each energy had a search for lower electronic states. rev-vdW-DF2's also tested for a magnet, and the other methods have spin only where it found one. Wavenumbers are with the slab held still, so by the reduced mass the stretch of a bond to one of its atoms is too low, by up to about half where that atom is much the lighter. Reactants and products are each at their lowest found, and apart, from runs that aren't among those timed here. Atoms count as bonded within 1.22 times the sum of their covalent radii plus 0.1 Å, and hollows of different stacking aren't told apart.", "search": "The learned potential PET-MAD began 18 scans and 40 guesses with the bonds half made, and refined the lowest, which it also tried at 24 other places. Another learned potential climbed from 32 copies of the lowest tops. DFT tried 2 of the lowest paths, and a lower one may exist. Moves between sites and conformers are taken to be faster than the step. One calculator jumped between all these structures, which is the likely cause of any warning on its trajectory's energy.", "known_errors": ["Against 15 barriers of small molecules on Ru, Rh, Ir and NiAl, derived from measurements (three are those of functionals that match molecular beams, one of them RPBE), the mean absolute error was 0.41 eV (46% of the mean size) in rev-vdW-DF2, 0.50 (55%) in r²SCAN+rVV10, 0.35 (39%) in optB88-vdW and 0.16 (18%) in RPBE. On average rev-vdW-DF2 put the 7 from the gas 0.56 eV (77%) too low, the 5 splittings on the surface 0.29 eV (31%) too low and the 3 recombinations 0.28 eV (22%) too high. In rev-vdW-DF2, 29 differences between them of over 0.2 eV (0.87 on average) were 58% off, and 86% had the right sign. So rev-vdW-DF2 missed our pass mark (0.2 eV and 25%, with differences under 50% off and 85% right in sign). RPBE met it. Trends between faces are barely tested. No measured case had a halogen, a precursor or a large ligand, or was on Mo or a silicide.", "No measured case had B, Si, P, a bare cluster or a C–C scission, and the error in an energy of formation grows with each atom.", "A random 162 steps were searched again on PET-MAD alone, about three times as hard and from another seed. In rev-vdW-DF2 its top was over 0.1 eV lower (about 14% of a typical barrier) in 24, and that much higher in 11. Only 10 of the lower ones were converged saddles that lead to the products, and those were at most 0.5 eV lower.", "As a test of the program alone, VASP made r²SCAN+rVV10 single points on the same structures for 1099 steps of smaller fragments without spin. Its barriers differed from our DFT code's by a mean 0.004 eV (0.6% of their mean size), and by at most 0.03."], "outcome": "The top is a saddle that was converged on DFT's forces, with a negative curvature along its mode. DFT relaxations from its two sides gave the structures before and after it. Those could stop at 0.05 eV/Å, so either may be a shelf and no true minimum.", "top_above_the_reactants_eV": {"rev-vdW-DF2": 1.92, "r²SCAN+rVV10": 2.04, "optB88-vdW": 1.85, "RPBE": 1.9, "range": "0.19 eV, 10% of their mean size (0.19 eV without RPBE)"}, "reaction_energy_eV": {"rev-vdW-DF2": 0.89, "r²SCAN+rVV10": 0.96, "optB88-vdW": 0.86, "RPBE": 0.86, "range": "0.10 eV, 11% of their mean size (0.10 eV without RPBE)", "signs": "agree"}, "rates": {"about": "By transition-state theory, at kT/h over the highest in free energy of the top and the two sides, with no tunnelling, diffusion or count of equivalent paths. Where two fragments meet, a constant is per site, and is to be multiplied by both coverages. The adsorbate's atoms vibrate harmonically on a rigid slab, with imaginary modes and those under 50 cm⁻¹ raised to that, which understates the entropy of what is loosely bound.", "°C": [200, 300, 400], "forward": {"rev-vdW-DF2_zero_point_change_to_the_top_eV": -0.09, "rev-vdW-DF2_prefactor_over_the_top_at_300_°C_per_s": "2.0e+13", "log10_rate_constant_per_s": {"rev-vdW-DF2": [-6.3, -2.8, -0.3], "r²SCAN+rVV10": [-7.5, -3.8, -1.2], "optB88-vdW": [-5.6, -2.2, 0.2], "RPBE": [-6.1, -2.6, -0.2], "range": [1.9, 1.6, 1.4], "range_without_RPBE": [1.9, 1.6, 1.4]}}, "backward": {"rev-vdW-DF2_zero_point_change_to_the_top_eV": -0.06, "rev-vdW-DF2_prefactor_over_the_top_at_300_°C_per_s": "2.1e+13", "log10_rate_constant_per_s": {"rev-vdW-DF2": [2.9, 4.8, 6.2], "r²SCAN+rVV10": [2.4, 4.4, 5.8], "optB88-vdW": [3.3, 5.1, 6.4], "RPBE": [2.7, 4.6, 6.0], "range": [0.9, 0.7, 0.6], "range_without_RPBE": [0.9, 0.7, 0.6]}}}, "in_rev-vdW-DF2": {"apart": {"CCCCC*": "C to 3 Si; C to 1 Mo and 1 Si (×3); C to 1 Mo and 2 Si", "C*": "C to 1 Mo and 2 Si", "CCCC*": "C to 1 Mo and 2 Si (×2); C to 1 Mo and 1 Si (×2)"}, "along_the_path": {"before": {"eV_against_the_top_on_the_structures_mesh": -1.94, "parting_C4–C5_Å": 1.46, "bonded": "C to 3 Si; C to 1 Mo and 1 Si (×3); C to 1 Mo and 2 Si"}, "top": {"eV_against_the_top_on_the_structures_mesh": 0.0, "parting_C4–C5_Å": 2.33, "bonded": "C to 2 Si; C to 1 Si; C to 1 Mo and 1 Si (×2); C to 1 Mo and 3 Si"}, "after": {"eV_against_the_top_on_the_structures_mesh": -0.65, "parting_C4–C5_Å": 3.25, "bonded": "C to 2 Si; C to 1 Si; C to 1 Mo and 1 Si; C to 1 Mo and 2 Si; C to 1 Mo and 3 Si"}}, "at_the_top": {"bonds_to_the_slab_Å": {"C1–Si(s)": [1.84, 1.86], "C2–Si(s)": [1.92], "C3–Si(s)": [1.92], "C3–Mo(s)": [2.33], "C4–Si(s)": [1.84], "C4–Mo(s)": [2.28], "C5–Si(s)": [1.85, 1.87, 2.22], "C5–Mo(s)": [2.18]}, "own_bonds_Å": {"C1–C2": 1.39, "C2–C3": 1.46, "C3–C4": 1.38}, "bader_charge_e": -5.58, "bader_charges_e": {"C1": -1.47, "C2": -0.63, "C3": -0.7, "C4": -0.91, "C5": -1.88}, "work_function_eV": {"clean": 4.58, "with_it": 4.7}, "d_band_centre_of_the_bonded_atoms_when_clean_eV": -0.28, "largest_move_of_a_slab_atom_Å": 0.83, "wavenumbers_cm-1": "395i 239 297 362 440 466 486 500 573 643 746 829 953 1313 1358", "structure_Å": "C1 0.00 0.00 0.75; C2 -0.16 1.37 0.86; C3 0.82 2.45 0.76; C4 0.57 3.80 0.91; C5 -1.68 3.81 0.29; Si(s) -1.26 -0.94 -0.22; Si(s) 1.32 -1.12 0.05; Si(s) -1.90 1.98 0.34; Mo(s) -0.16 3.29 -1.18; Si(s) 2.37 2.33 -0.37; Si(s) 1.06 5.42 0.18; Si(s) -2.60 4.15 -1.70; Si(s) -1.32 5.61 -0.09"}}, "doubts": ["Some of these results are doubtful; see the notes after them."], "notes_on_the_results": {"doubts": ["CCCCC* moves an atom of the slab by 1.08 Å, so it doesn't simply lie on the face as that was cut.", "C* moves distant atoms of the slab by up to 0.43 Å, so its energy may include a change of the face itself.", "The top moves an atom of the slab by 0.83 Å, so it doesn't simply lie on the face as that was cut."]}, "run_times": ["a search for a fragment's poses with the learned potential PET-MAD (89 atoms): 496 s on 16 vCPUs (AMD EPYC).", "a search for a step's saddles with the learned potential PET-MAD (89 atoms): 435 s on 16 vCPUs (Intel Xeon).", "rev-vdW-DF2 search for a saddle and its ends in our DFT code, with the learned potential PET-MAD choosing the steps, 2 runs (89 atoms): 401 to 585 s each on 16 vCPUs (AMD EPYC, Intel Xeon).", "rev-vdW-DF2 relaxation of a slab in our DFT code (84 atoms): 23 s on 16 vCPUs (AMD EPYC).", "rev-vdW-DF2 single point on a slab in our DFT code, with a search for lower electronic states, 3 runs (84 to 89 atoms): 14 to 180 s each on 16 vCPUs (AMD EPYC).", "r²SCAN+rVV10 single point on a slab in our DFT code, with a search for lower electronic states, 2 runs (84 to 89 atoms): 67 to 137 s each on 16 vCPUs (AMD EPYC).", "optB88-vdW single point on a slab in our DFT code, with a search for lower electronic states, 2 runs (84 to 89 atoms): 36 to 83 s each on 16 vCPUs (AMD EPYC, Intel Xeon).", "RPBE single point on a slab in our DFT code, with a search for lower electronic states, 2 runs (84 to 89 atoms): 15 to 42 s each on 16 vCPUs (AMD EPYC).", "searches for saddles and their ends with a learned potential, and not DFT (89 atoms): 15 s on one shared H100.", "rev-vdW-DF2 force constants of an adsorbate by finite differences in our DFT code (89 atoms): 353 s on 16 vCPUs (AMD EPYC)."]}